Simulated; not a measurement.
{"formula": "TiZn6Al", "space_group": "Cmmm", "property": "optical response and colour of a metal", "method": {"name": "r²SCAN", "program": "dft", "known_error": "In our tests on 21 metals, its reflectance near 633 nm missed the measured one by 4 percentage points in the median, but by 19 to 28 in copper, TiN and AuAl₂, and in an earlier test by 38 in VN."}, "notes": ["The spectrum is that of independent particles, without local fields or spin–orbit coupling. The free electrons' damping isn't calculated, but taken as 0.1 eV. The transitions between bands are smeared by 0.1 eV, and their lifetimes, which would smooth peaks and dips, are left out.", "A reflectance is a flat surface's at normal incidence, and the colour is that of its mirror reflection in daylight. They and ε are means over polarisations. The film is free-standing and has that mean ε, and the sunlight is AM1.5G. The sphere is far smaller than the wavelength, and a value for a range is a mean over photon energy. The dip is the lowest clear local minimum from 390 to 750 nm, and its place is only rough.", "The lowest plasmon is taken as the first energy at which ε₁ rises through zero with an ε₂ under 2, or under 5 if that zero is sharp. The strongest peak of energy loss can lie far higher. Over 8 eV ε₁ often grazes zero, so the plasmon can be many eV wide, and another zero could have counted. Its energy hasn't been tested against measurement."], "structure": {"cell": {"a": 6.531, "b": 8.703, "c": 4.146}, "sites": [["Ti", "2a", 0, 0, 0], ["Zn", "4e", 0.25, 0.25, 0], ["Zn", "4h", 0.2788, 0, 0.5], ["Zn", "4j", 0, 0.2194, 0.5], ["Al", "2b", 0.5, 0, 0]], "relaxed_in": "r²SCAN", "starting_structure": "a calculated one from the Alexandria database"}, "values": {"unscreened_plasma_energy_of_free_electrons_eV": 4.33, "least_unscreened_plasma_energy_over_polarisations_eV": 4.06, "polarisation_of_plasmon_and_onset": "along a", "lowest_plasmon_eV": 13.94, "interband_onset_eV": null, "reflectance_percent": {"450 nm": 60, "550 nm": 62, "633 nm": 64, "650 nm": 64}, "permittivity_at_633_nm": {"ε1": -2.9, "ε2": 36}, "dip_in_reflectance": {"wavelength_nm": 460, "reflectance_percent": 60}, "interband_ε2": {"0.5 eV": 43, "0.75 eV": 51, "1 eV": 47, "1.25 eV": 40, "1.5 eV": 42, "2 eV": 35, "3 eV": 29, "5 eV": 5.9}, "plasmonic_quality_−ε1/ε2_at_633_nm": 0.08, "colour_CIELAB": {"L*": 83, "a*": 1, "b*": 1, "C*": 1}, "sunlight_absorbed_by_an_opaque_piece_percent": 37, "daylight_through_a_10_nm_film_percent": 13, "width_of_hyperbolic_range_eV": 0.0, "absorption_of_a_small_sphere_in_water_um2_per_um3": {"400 to 700 nm": 8.6, "700 to 1350 nm": 3.2}, "mean_interband_ε2_from_800_to_2500_nm": 45}, "ground_state": {"method": "r²SCAN", "program": "dft", "energy_above_hull_meV_per_atom": 106, "magnetic_order": "none"}, "notes_on_the_results": {"notes": ["The free electrons' plasma energy is 4.33 eV (4.6 along a, 4.3 along b and 4.1 along c). The plasmon is given for light polarised along a, where the crystal conducts best. That polarisation's ε₁ first rises through zero at 0.65 eV, but with an ε₂ of 54 that is too damped to count as a plasmon. The lowest zero that is sharp, or has little loss, is the plasmon at 13.94 eV.", "Up to 8 eV, the mean ε₂ of the transitions between bands has a local peak of 53 at 0.8 eV. For light polarised along a, the ε₂ of the transitions between bands is already over 1 at 0.3 eV, the lowest energy that is looked at, so no onset is given. A clear window, in which it stays under 1 just above the plasmon, is looked for only where the plasmon lies under 5 eV.", "At 633 nm, by axis, ε is −1.5 + 32i along a, −14 + 45i along b and 6.5 + 31i along c. Depending on the polarisation, it reflects 62% along a, 71% along b and 58% along c, a contrast of 13 points.", "The absorption of a small sphere of it in water has no strong, clear peak between 0.5 and 5 eV, but rises to 44 μm² per μm³ by 5 eV. The sphere's plasmon needs ε₁ near −3.5 and a small ε₂.", "From 1.73 eV to 3.00 eV, ε₁ is negative for one polarisation and positive for another, and that is the widest of several such stretches. But to count as hyperbolic it has to be larger in size than ε₂ in both, and no such range is 0.05 eV wide. Within that stretch it comes nearest at 2.28 eV, where ε is −3.2 + 29i along a, −12 + 29i along b and 8.6 + 30i along c."]}, "run_times": {"this_property": ["r²SCAN single point with independent-particle optics (8 atoms, 512 k-points, 87 bands, k·p interpolation between the k-points): 2.3 min on 4 vCPUs (Intel Xeon)."]}}